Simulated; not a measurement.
{"formula": "SrZrGe2O7", "space_group": "C2", "property": "surface energy and band edges", "of": {"face": "(1 3 0)", "terminations": ["O, with O at 0.20 Å and O at 0.29 Å beneath it as cut", "O, with O at 0.10 Å and GeO at 0.37 Å beneath it as cut"]}, "method": {"name": "r²SCAN on a slab, with HSE06 for the band edges that are marked so", "program": "dft", "known_error": "We haven't tested such a face's values against measurement."}, "notes": ["The cut breaks 7.1 Sr–O (2.41 to 2.99 Å), 3.6 Ge–O (1.75 Å) and 3.6 Zr–O (2.09 to 2.17 Å) bonds per nm², for the two new faces together.", "The slab's two sides differ, so its energy and stress are their means, and any pair of numbers is in the order of the terminations.", "The slab is bare and stoichiometric. A learned potential (PET-OMat) chose its cut and starting positions, from which r²SCAN relaxed it, with its middle held. A reconstruction may have been missed.", "The remaining notes are on the crystal's structure and ground state.", "The gap in r²SCAN is typically 20 to 30% too narrow, by our tests."], "caution": "Some of these results are doubtful; see the notes after them.", "structure": {"cell": {"a": 7.211, "b": 8.888, "c": 4.859, "beta": 100.09}, "sites": [["Sr", "2a", 0, 0, 0], ["Zr", "2a", 0, 0.5952, 0], ["Ge", "4c", 0.2166, 0.2725, 0.4275], ["O", "2b", 0, 0.1961, 0.5], ["O", "4c", 0.1225, 0.7788, 0.2642], ["O", "4c", 0.1776, 0.4395, 0.2353], ["O", "4c", 0.2182, 0.6301, 0.7848]], "relaxed_in": "r²SCAN", "starting_structure": "a calculated one from the Open Quantum Materials Database", "slab": {"atoms": 66, "thickness_A": 16.4, "surface_cell": {"a": 4.86, "b": 11.69, "gamma": 80.7}}}, "values": {"mean_surface_energy_J_per_m2": 1.24, "ionisation_energy_eV": null, "electron_affinity_eV": null, "mean_tensile_surface_stress_averaged_over_directions_N_per_m": 1.1, "outer_atoms_move_out_from_slab_middle_A": [{"O": -0.29}, {"O": -0.39}]}, "ground_state": {"method": "r²SCAN", "program": "dft", "energy_above_hull_meV_per_atom": 12, "magnetic_order": "none"}, "notes_on_the_results": {"notes": ["Once relaxed, the slab seems to have an electric field inside, which tilts its levels from one face to the other. So its levels are unreliable, and aren't given as values.", "Relaxing forms new Ge–O bonds of 1.81 Å in place of severed ones.", "It moves O atoms by up to 2.0 Å, so the values are of a face that has rearranged, and may no longer end as it was cut."]}, "run_times": {"this_property": ["The learned potential PET-OMat, first guess at the structure, which DFT may not use (11 atoms): 17 s on 4 vCPUs (AMD EPYC).", "The learned potential PET-OMat, screening and relaxations of candidate slabs, 5 runs (at most 128 atoms): from 2.4 min (1 face) to 11 min (12 faces) on 16 vCPUs (AMD EPYC), summing to 23 min.", "r²SCAN single point, 27 runs: from 13 s (22 atoms, 54 k-points) to 12 min (132 atoms, 30 k-points, cell with vacuum) on 16 vCPUs, summing to 40 min.", "r²SCAN single point, 10 runs: from 12 s (11 atoms, 90 k-points) to 71 s (44 atoms, 10 k-points, cell with vacuum) on 4 vCPUs, summing to 4.8 min.", "r²SCAN relaxation in a fixed cell, 2 runs (cell with vacuum): 2.2 min (33 atoms, 9 k-points, 6 steps) and 2.9 min (44 atoms, 8 k-points, 8 steps) on 4 vCPUs (Intel Xeon Platinum 8488C).", "r²SCAN relaxation in a fixed cell, 7 runs (cell with vacuum): from 16 s (33 atoms, 8 k-points, 7 steps) to 65 s (66 atoms, 8 k-points, 9 steps) on 16 vCPUs (AMD EPYC), summing to 4.8 min.", "r²SCAN single point with band energies, 4 runs (cell with vacuum): from 59 s (55 atoms, 15 k-points, bands at 22 k-points) to 84 s (55 atoms, 20 k-points, bands at 29 k-points) on 16 vCPUs (AMD EPYC), summing to 4.9 min.", "r²SCAN single point with band energies, 2 runs (11 atoms, bands at 1 k-point): 8 s (36 k-points) and 10 s (54 k-points) on 4 vCPUs (AMD EPYC).", "HSE06 single point with band energies (11 atoms, 36 k-points, bands at 1 k-point): 14 s on 16 vCPUs (AMD EPYC).", "HSE06 single point, 4 runs (cell with vacuum): from 47 s (33 atoms, 6 k-points) to 78 s (44 atoms, 6 k-points) on 16 vCPUs (AMD EPYC), summing to 4.0 min.", "Together these used 21 vCPU-hours.", "These runs were for 8 cuts of its faces together."]}}